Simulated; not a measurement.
{"formula": "Ca2ZnBi2", "space_group": "Cmc2_1", "property": "Bader charges", "method": {"name": "r²SCAN+rVV10, with Bader's analysis of the density", "program": "our DFT code", "known_error": "In our tests on over 100 crystals, our DFT code's and VASP's mean charges of an element differed by 0.01 e in the median, and by about 0.3 e at most, in perchlorates, where our DFT code's match a calculation with all the electrons."}, "notes": ["Sites are numbered by element in the order of the structure's list, and are given only where an element's atoms differ by 0.05 e or more.", "A Bader charge is not an oxidation state: in a salt it's usually smaller, and in an alloy it also counts how the atoms share the space.", "Our own script averages the atoms' charges, and gives any maximum of the density on a bond between two like atoms of a non-metal or metalloid to those atoms.", "The values leave out spin–orbit coupling.", "The remaining notes are on the crystal's structure and ground state.", "Without spin–orbit coupling, the gap in r²SCAN+rVV10 of a compound of Pb, Bi or Po can be far wider than the real one, as it is in PbTe and Bi₂Te₃.", "With spin–orbit coupling a gap in r²SCAN+rVV10 is usually too narrow, so it needn't be nearer the real one than the gap without."], "structure": {"cell": {"a": 4.629, "b": 17.256, "c": 7.296}, "sites": [["Ca", "4a", 0, 0.0162, 0], ["Ca", "4a", 0, 0.2028, 0.3004], ["Zn", "4a", 0, 0.4094, 0.1629], ["Bi", "4a", 0, 0.1697, 0.7613], ["Bi", "4a", 0, 0.429, 0.7758]], "relaxed_in": "r²SCAN+rVV10", "starting_structure": "a calculated one, made by putting other elements into a structure from the Materials Project or the Crystallography Open Database and relaxing it with the learned potential PET-OMat"}, "values": {"mean_charges_e": {"Ca": 1.39, "Zn": 0.08, "Bi": -1.43}, "charges_of_unlike_sites_e": {"Ca1": 1.36, "Ca2": 1.42}, "mean_basin_volumes_Å3": {"Ca": 15.6, "Zn": 19.7, "Bi": 47.4}}, "ground_state": {"method": "r²SCAN+rVV10", "program": "our DFT code", "energy_above_hull_meV_per_atom": 8, "magnetic_order": "none"}, "run_times": {"this_property": ["Our DFT code, r²SCAN+rVV10 single point with Bader charges (10 atoms, 160 k-points): 36 s on 4 vCPUs (AMD EPYC)."]}}